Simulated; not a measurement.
{"formula": "BaSr7Mn3Ti5O24", "space_group": "Cm", "property": "band gap", "method": {"name": "HSE06, without phonons or spin–orbit coupling", "program": "dft", "known_error": "In our tests on 44 magnetic insulators of 3d metals, HSE06 missed the measured gap, mostly an edge of absorption, by 0.7 eV on average, and was usually too wide."}, "notes": ["The remaining notes are on the crystal's structure and ground state.", "r²SCAN+U can choose the wrong magnetic order, or give one to a crystal that really has none."], "structure": {"cell": {"a": 10.983, "b": 10.981, "c": 7.757, "beta": 90.01}, "sites": [["Ba", "2a", 0, 0, 0.0001], ["Sr", "2a", 0.0002, 0, 0.4914], ["Sr", "2a", 0.4969, 0, 0.0005], ["Sr", "2a", 0.4971, 0, 0.4918], ["Sr", "4b", 0.2489, 0.2482, 0.0012], ["Sr", "4b", 0.2488, 0.2486, 0.4919], ["Mn", "2a", 0.25, 0, 0.2471], ["Mn", "4b", 0.4983, 0.2487, 0.2471], ["Ti", "2a", 0.2498, 0, 0.7438], ["Ti", "2a", 0.7464, 0, 0.2474], ["Ti", "2a", 0.7475, 0, 0.7452], ["Ti", "4b", 0.4987, 0.2488, 0.7441], ["O", "2a", 0.2506, 0, 0.4916], ["O", "2a", 0.252, 0, 1.0024], ["O", "2a", 0.7456, 0, 0.9983], ["O", "2a", 0.7481, 0, 0.495], ["O", "4b", 0.1213, 0.3736, 0.2481], ["O", "4b", 0.1231, 0.3753, 0.7452], ["O", "4b", 0.1257, 0.1263, 0.743], ["O", "4b", 0.1266, 0.1268, 0.2517], ["O", "4b", 0.3727, 0.3732, 0.7438], ["O", "4b", 0.3743, 0.3709, 0.2499], ["O", "4b", 0.3743, 0.1242, 0.746], ["O", "4b", 0.3744, 0.1242, 0.2473], ["O", "4b", 0.4993, 0.2466, 1.0019], ["O", "4b", 0.4985, 0.2487, 0.4918]], "relaxed_in": "r²SCAN+U (U = 1.7 eV on Mn and 1.4 eV on Ti)", "starting_structure": "a calculated one from the Materials Project"}, "values": {"band_gap_eV": 1.95, "gap_type": null, "least_direct_gap_eV": null, "sizes_of_the_largest_moments_within_atomic_spheres_μB": {"Mn": 2.59}}, "ground_state": {"method": "r²SCAN+U", "program": "dft", "energy_above_hull_meV_per_atom": 21, "band_gap_eV": 0.9, "magnetic_order": "antiferromagnetic"}, "notes_on_the_results": {"notes": ["Whether the gap is direct is left open, since the calculated cell, of 80 atoms, is nearly 8 copies of a smaller one, whose bands it folds together."]}, "run_times": {"this_property": ["HSE06 single point with band energies (80 atoms, 9 k-points, bands at 1 k-point, spin-polarised): 2.1 min on 32 vCPUs (AMD EPYC)."]}}